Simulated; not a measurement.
{"formula": "Sr17Ca12", "space_group": "I-43m", "property": "a calculation that gave no result", "of": {"calculation": "magnetocrystalline anisotropy", "settings": {"functional": "r2SCAN", "self-consistent": false}}, "method": {"name": "magnetocrystalline anisotropy, for the crystal as relaxed in r²SCAN", "program": "dft"}, "caution": "The crystal's structure or ground state is in some doubt; see the notes after the results.", "structure": {"cell": {"a": 14.436}, "sites": [["Sr", "2a", 0, 0, 0], ["Sr", "8c", 0.1786, 0.1786, 0.1786], ["Sr", "24g", 0.1388, 0.1388, 0.4551], ["Ca", "24g", 0.0917, 0.0917, 0.7227]], "relaxed_in": "r²SCAN", "starting_structure": "a calculated one from the Alexandria database"}, "ground_state": {"method": "r²SCAN", "program": "dft", "energy_above_hull_meV_per_atom": 31, "magnetic_order": "ferromagnetic", "kind_of_order_is_decided_in_this_method": false}, "notes_on_the_results": {"notes": ["No orbital moments are given, since the spins' response to spin–orbit coupling could not be solved. By its cubic symmetry the crystal has no anisotropy of second order.", "The remaining notes are on the crystal's structure and ground state.", "The magnetic order is undecided, since the lowest states are too close to rank with confidence. DFT often gives a metal weak moments that the real one lacks, so this one's may not be real.", "A distortion to a lower symmetry strains the crystal by up to 0.3% and shifts atoms by up to 0.04 Å, which is averaged out in the structure that is given."]}, "run_times": {"this_calculation": ["r²SCAN single point with force-theorem magnetic anisotropy, stopped by an error (29 atoms, 3×3×3 k-mesh, spin-polarised): 38 min on 16 vCPUs (Intel Xeon)."]}}